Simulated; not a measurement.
{"material": "amorphous B₀.₅Ga₀.₅O₁.₂₉N₀.₁₄ on InGaP₂", "family": "amorphous insulators on silicon, germanium and other cubic channels", "design": {"channel": "InGaP2", "host": "Ga", "guest": "B", "share": 0.5, "nitrogen": 0.1}, "what": "one periodic stack of amorphous B₀.₅Ga₀.₅O₁.₂₉N₀.₁₄ and InGaP₂(001), with two interfaces", "formula": "Ga58In24B34N10O99P40", "method": "A stack is periodic, with two abrupt interfaces on InGaP₂(001), and has no native oxide, interlayer, hydrogen or fixed charge. Both of the channel's faces end in Ga and In. The insulator has just enough extra anions to take the electrons of the faces' cut bonds. The channel is an unstrained, ordered cell of eight atoms, and not a random alloy. The insulator was melted and quenched between the faces by the learned potential PET-MAD, with every mass set to 25 u, under restraints that keep the channel whole, its back bonds free of anions, the anions apart and the film unpolarised. Then r²SCAN relaxed it for up to about eight steps at one k-point, with the channel's inner planes held, and lined up the two sides by the potentials at their atoms. The insulator's edges are medians over 6 cells of the glass alone, which PET-MAD quenched and r²SCAN relaxed. They are from PBE0 with 1/ε∞ of exact exchange, in one snapshot of PET-MAD's zero-point and 300 K vibrations. The channel's edges are HSE06's at r²SCAN's lattice, with the valence edge raised as spin–orbit coupling raises r²SCAN's. The code is our DFT code, but for the channel's lattice and spin–orbit shift and the glass's ε∞, which are VASP's.", "check_against_measurements": {"summary": "This method failed its check, against internal photoemission from one group on 12 channels and photoemission from seven groups on silicon. Between channels, a change in the insulator's conduction edge over the channel's valence edge was 0.68 eV off (root mean square), where 0.5 was allowed and predicting no change gives 0.70. A change of insulator was 0.69 eV off for electrons, against 0.64, and 0.87 for holes, against 0.92. Without silica, both were about twice as far off as predicting no change. Against internal photoemission, the conduction edges of insulators other than silica lay 0.5 eV too low on silicon, on average, and 0.5 eV too high on germanium. Barriers for holes were 0.7 eV too high on average, and Al₂O₃'s and HfO₂'s on silicon 0.9 to 2.3 eV too high. Nine of the alloy channels weren't compared, SiGe among them. The channel's gap, which the barrier for electrons subtracts, is unchecked, as are the density, the permittivity and the bonds.", "properties": {}}, "caveats": ["The potential feels no long-range field, and it sets where the ions near the interface end up, and so the interface's dipole. Melting eight pairs again in r²SCAN moved their mean barriers by up to 0.7 eV, and the standard errors leave that out.", "A stack has a gap if r²SCAN gives it over 0.3 eV at its one k-point. The others are averaged in, and the mean is unsound if they are the majority.", "By our own rule, a cell is partly crystallised if its cations' strongest Bragg peak is over half a perfect crystal's. Glassy ones have 0.15 to 0.4 of it, and some lie between.", "The hybrid's gaps of these glasses can miss those of real films by about 2 eV either way. Silica's is 9.9 eV against a measured 8.9 (Afanas'ev and Stesmans, 2000)."], "this_stack": {"electron_barrier_ev": 2.412, "hole_barrier_ev": 2.164, "r2scan_gap_at_one_k_point_ev": 1.615}, "mean_of_all_stacks": {"electron_barrier_ev": 1.923, "hole_barrier_ev": 2.654, "percent_with_a_gap": 90.0}, "partly_crystallised": false, "strongest_bragg_peak_of_the_cations": 0.134, "mean_atom_of_the_channel_faces": {"bonds_to_insulator_anions": 2.25, "bonds_to_insulator_cations": 0.25, "bonds_along_the_face": 0.0, "share_with_under_four_bonds": 0.0}, "largest_force_left_ev_angstrom": 0.215, "quench_ps": 14.7, "structure_from_learned_potential": {"lattice_angstrom": [[11.355, 0.0, 0.0], [0.0, 11.355, 0.0], [0.0, 0.0, 34.358]], "sites_fractional": [["Ga", 0.0206, 0.0004, 0.4045], ["In", 0.2432, 0.2321, 0.4003], ["Ga", 0.9953, 0.5037, 0.405], ["In", 0.2646, 0.756, 0.4079], ["Ga", 0.4862, 0.9724, 0.4202], ["In", 0.7689, 0.2809, 0.4213], ["Ga", 0.5088, 0.5025, 0.4121], ["In", 0.7489, 0.7411, 0.4206], ["P", 0.1091, 0.3715, 0.3682], ["P", 0.3989, 0.1123, 0.3711], ["P", 0.1231, 0.8675, 0.3666], ["P", 0.3936, 0.6221, 0.3699], ["P", 0.6186, 0.368, 0.3738], ["P", 0.8851, 0.1354, 0.3754], ["P", 0.6156, 0.8693, 0.3773], ["P", 0.878, 0.633, 0.3702], ["Ga", 0.9944, 0.2472, 0.329], ["In", 0.2549, 0.0021, 0.3287], ["Ga", 0.998, 0.748, 0.329], ["In", 0.2512, 0.5019, 0.3301], ["Ga", 0.5039, 0.2468, 0.3307], ["In", 0.7478, 0.001, 0.334], ["Ga", 0.5043, 0.7519, 0.3309], ["In", 0.7471, 0.4984, 0.3308], ["P", 0.1144, 0.125, 0.2892], ["P", 0.3856, 0.375, 0.2892], ["P", 0.1144, 0.625, 0.2892], ["P", 0.3856, 0.875, 0.2892], ["P", 0.6144, 0.125, 0.2892], ["P", 0.8856, 0.375, 0.2892], ["P", 0.6144, 0.625, 0.2892], ["P", 0.8856, 0.875, 0.2892], ["Ga", 0.0, 0.0, 0.2479], ["In", 0.25, 0.25, 0.2479], ["Ga", 0.0, 0.5, 0.2479], ["In", 0.25, 0.75, 0.2479], ["Ga", 0.5, 0.0, 0.2479], ["In", 0.75, 0.25, 0.2479], ["Ga", 0.5, 0.5, 0.2479], ["In", 0.75, 0.75, 0.2479], ["P", 0.1144, 0.375, 0.2065], ["P", 0.3856, 0.125, 0.2065], ["P", 0.1144, 0.875, 0.2065], ["P", 0.3856, 0.625, 0.2065], ["P", 0.6144, 0.375, 0.2065], ["P", 0.8856, 0.125, 0.2065], ["P", 0.6144, 0.875, 0.2065], ["P", 0.8856, 0.625, 0.2065], ["Ga", 0.0, 0.25, 0.1652], ["In", 0.25, 0.0, 0.1652], ["Ga", 0.0, 0.75, 0.1652], ["In", 0.25, 0.5, 0.1652], ["Ga", 0.5, 0.25, 0.1652], ["In", 0.75, 0.0, 0.1652], ["Ga", 0.5, 0.75, 0.1652], ["In", 0.75, 0.5, 0.1652], ["P", 0.1144, 0.125, 0.1239], ["P", 0.3856, 0.375, 0.1239], ["P", 0.1144, 0.625, 0.1239], ["P", 0.3856, 0.875, 0.1239], ["P", 0.6144, 0.125, 0.1239], ["P", 0.8856, 0.375, 0.1239], ["P", 0.6144, 0.625, 0.1239], ["P", 0.8856, 0.875, 0.1239], ["Ga", 0.9921, 0.0053, 0.0821], ["In", 0.2482, 0.2517, 0.0841], ["Ga", 0.0011, 0.5011, 0.0836], ["In", 0.2547, 0.7493, 0.0796], ["Ga", 0.4994, 0.9979, 0.0834], ["In", 0.751, 0.2473, 0.0827], ["Ga", 0.4956, 0.5075, 0.0809], ["In", 0.7545, 0.7477, 0.0831], ["P", 0.1136, 0.3777, 0.0434], ["P", 0.3786, 0.1193, 0.0433], ["P", 0.1131, 0.8855, 0.042], ["P", 0.3903, 0.6312, 0.033], ["P", 0.6202, 0.3824, 0.0432], ["P", 0.8687, 0.1177, 0.0375], ["P", 0.618, 0.8729, 0.0435], ["P", 0.8917, 0.6253, 0.0416], ["Ga", 0.982, 0.2613, 0.0059], ["In", 0.215, 0.0342, 0.0], ["Ga", 0.9985, 0.7612, 0.0025], ["In", 0.249, 0.4927, 0.9977], ["Ga", 0.4885, 0.262, 0.0117], ["In", 0.7314, 0.9749, 0.9908], ["Ga", 0.5561, 0.7379, 0.9927], ["In", 0.756, 0.5036, 0.9994], ["O", 0.5728, 0.9955, 0.6163], ["O", 0.2114, 0.3607, 0.6012], ["B", 0.0659, 0.5892, 0.945], ["O", 0.9815, 0.2099, 0.8421], ["Ga", 0.8631, 0.2125, 0.572], ["O", 0.0973, 0.5518, 0.4895], ["O", 0.7365, 0.1657, 0.7337], ["N", 0.0173, 0.2509, 0.9133], ["O", 0.2327, 0.702, 0.4661], ["O", 0.0854, 0.7069, 0.6334], ["O", 0.8582, 0.2632, 0.6496], ["N", 0.479, 0.6947, 0.5118], ["O", 0.0217, 0.6184, 0.6926], ["B", 0.6901, 0.3595, 0.6004], ["Ga", 0.3598, 0.3618, 0.4897], ["O", 0.849, 0.6067, 0.7595], ["O", 0.8937, 0.8617, 0.9777], ["O", 0.287, 0.2473, 0.4585], ["O", 0.3414, 0.0815, 0.7723], ["O", 0.543, 0.066, 0.4586], ["Ga", 0.4285, 0.958, 0.7541], ["B", 0.2468, 0.0253, 0.9161], ["O", 0.1333, 0.585, 0.5591], ["Ga", 0.1521, 0.7553, 0.5655], ["Ga", 0.2819, 0.1237, 0.6274], ["O", 0.1187, 0.5963, 0.4232], ["N", 0.448, 0.465, 0.4607], ["O", 0.9591, 0.0724, 0.7001], ["B", 0.3989, 0.7511, 0.6094], ["O", 0.3836, 0.3598, 0.8516], ["O", 0.8819, 0.4317, 0.4395], ["Ga", 0.3132, 0.5581, 0.6974], ["B", 0.4414, 0.6401, 0.5476], ["O", 0.9924, 0.3008, 0.5719], ["O", 0.4669, 0.8184, 0.6359], ["Ga", 0.2914, 0.5124, 0.8615], ["B", 0.9655, 0.0956, 0.5042], ["O", 0.9488, 0.1092, 0.7837], ["B", 0.5175, 0.8835, 0.9239], ["O", 0.0888, 0.6863, 0.9662], ["B", 0.9241, 0.1204, 0.822], ["O", 0.137, 0.0756, 0.9122], ["B", 0.8028, 0.5538, 0.6565], ["O", 0.8085, 0.6813, 0.5724], ["Ga", 0.1579, 0.3379, 0.7373], ["Ga", 0.1227, 0.0529, 0.7019], ["O", 0.2671, 0.5862, 0.7469], ["O", 0.4816, 0.271, 0.515], ["O", 0.3585, 0.9846, 0.6203], ["B", 0.6715, 0.9136, 0.7279], ["B", 0.2086, 0.6896, 0.6441], ["O", 0.4167, 0.3626, 0.6543], ["O", 0.9306, 0.5249, 0.5265], ["O", 0.5889, 0.0638, 0.5345], ["O", 0.1479, 0.0842, 0.426], ["O", 0.7219, 0.6759, 0.8065], ["O", 0.8533, 0.9088, 0.5372], ["B", 0.4131, 0.2966, 0.9506], ["O", 0.3302, 0.5268, 0.8083], ["Ga", 0.8579, 0.0651, 0.7434], ["O", 0.9483, 0.0391, 0.4684], ["O", 0.8488, 0.4601, 0.6772], ["Ga", 0.462, 0.1118, 0.502], ["O", 0.917, 0.6166, 0.826], ["B", 0.8916, 0.9091, 0.9404], ["N", 0.482, 0.724, 0.8451], ["O", 0.4591, 0.2151, 0.6063], ["O", 0.1635, 0.9033, 0.7072], ["O", 0.1396, 0.4847, 0.8618], ["Ga", 0.9893, 0.5286, 0.8604], ["O", 0.877, 0.8281, 0.6177], ["O", 0.8898, 0.3759, 0.9773], ["O", 0.646, 0.6217, 0.974], ["N", 0.5916, 0.3852, 0.623], ["Ga", 0.9538, 0.5311, 0.7317], ["O", 0.467, 0.6042, 0.6844], ["O", 0.9726, 0.5685, 0.919], ["B", 0.434, 0.06, 0.8877], ["N", 0.0856, 0.1164, 0.5167], ["O", 0.8446, 0.05, 0.8404], ["O", 0.6321, 0.8188, 0.7084], ["O", 0.7528, 0.9527, 0.4673], ["O", 0.5096, 0.4071, 0.7666], ["B", 0.4282, 0.7771, 0.8115], ["O", 0.0917, 0.1664, 0.974], ["B", 0.9114, 0.3607, 0.6631], ["B", 0.0466, 0.591, 0.5254], ["O", 0.7819, 0.9247, 0.7401], ["Ga", 0.7934, 0.5236, 0.5573], ["Ga", 0.4916, 0.7686, 0.6915], ["O", 0.2612, 0.8409, 0.5337], ["O", 0.5864, 0.013, 0.7357], ["O", 0.8183, 0.687, 0.4772], ["O", 0.8638, 0.1296, 0.5228], ["B", 0.5567, 0.3389, 0.7377], ["Ga", 0.9595, 0.1359, 0.6503], ["Ga", 0.2015, 0.9977, 0.5464], ["Ga", 0.8243, 0.9481, 0.8785], ["O", 0.0923, 0.9069, 0.577], ["N", 0.2594, 0.3876, 0.6968], ["O", 0.2514, 0.7319, 0.6805], ["B", 0.4685, 0.9446, 0.6245], ["O", 0.4629, 0.7023, 0.5815], ["O", 0.3646, 0.3519, 0.9832], ["Ga", 0.8286, 0.5206, 0.4807], ["O", 0.394, 0.5293, 0.5501], ["Ga", 0.8684, 0.7617, 0.522], ["Ga", 0.3905, 0.3757, 0.7975], ["N", 0.3777, 0.863, 0.7142], ["O", 0.4576, 0.7836, 0.9137], ["Ga", 0.7093, 0.0776, 0.4974], ["N", 0.6971, 0.2566, 0.5724], ["B", 0.2621, 0.8394, 0.7016], ["O", 0.6965, 0.5968, 0.6573], ["B", 0.3363, 0.3035, 0.6774], ["B", 0.4896, 0.3146, 0.6259], ["B", 0.6242, 0.135, 0.7362], ["O", 0.2714, 0.2837, 0.7772], ["O", 0.7108, 0.2349, 0.4778], ["O", 0.3804, 0.8654, 0.4436], ["O", 0.9444, 0.8765, 0.9074], ["B", 0.4044, 0.2747, 0.8794], ["O", 0.3246, 0.1862, 0.6749], ["O", 0.5745, 0.8747, 0.9596], ["Ga", 0.2509, 0.4706, 0.5641], ["O", 0.2341, 0.3556, 0.5258], ["O", 0.1285, 0.4858, 0.9516], ["O", 0.3611, 0.3099, 0.9152], ["Ga", 0.1956, 0.1223, 0.4759], ["O", 0.3177, 0.0285, 0.8837], ["Ga", 0.1347, 0.2495, 0.556], ["O", 0.2898, 0.984, 0.9499], ["O", 0.2757, 0.7405, 0.61], ["O", 0.5091, 0.23, 0.9589], ["O", 0.9159, 0.3862, 0.8755], ["Ga", 0.9316, 0.9362, 0.5825], ["B", 0.0041, 0.6562, 0.657], ["B", 0.8518, 0.7204, 0.6078], ["O", 0.8964, 0.0791, 0.6037], ["B", 0.8305, 0.6318, 0.7981], ["O", 0.7853, 0.4363, 0.5999], ["O", 0.7009, 0.8532, 0.8757], ["B", 0.149, 0.6153, 0.4614], ["O", 0.5366, 0.2165, 0.7397], ["Ga", 0.6397, 0.322, 0.5191], ["Ga", 0.1663, 0.4156, 0.6483], ["O", 0.3283, 0.7317, 0.7931], ["O", 0.0237, 0.7184, 0.5274], ["O", 0.6129, 0.3875, 0.7077], ["O", 0.5164, 0.9911, 0.9048], ["O", 0.0286, 0.4093, 0.7521], ["O", 0.1228, 0.1068, 0.6499], ["N", 0.6908, 0.4838, 0.5132], ["Ga", 0.5803, 0.4872, 0.6685], ["Ga", 0.9753, 0.3999, 0.9315], ["O", 0.3153, 0.0472, 0.5048], ["O", 0.4623, 0.1719, 0.8732], ["O", 0.359, 0.6161, 0.8935], ["O", 0.6286, 0.6007, 0.4361], ["O", 0.4837, 0.8725, 0.7958], ["B", 0.8649, 0.9578, 0.4553], ["B", 0.082, 0.1628, 0.9325], ["Ga", 0.6409, 0.7611, 0.8399], ["B", 0.3087, 0.6178, 0.7818], ["Ga", 0.585, 0.1283, 0.5857], ["B", 0.4317, 0.7071, 0.8834], ["O", 0.8078, 0.0005, 0.9366], ["O", 0.891, 0.6307, 0.6368], ["O", 0.2357, 0.5638, 0.6463], ["O", 0.0299, 0.363, 0.6676], ["B", 0.9729, 0.2744, 0.8748], ["O", 0.9058, 0.8887, 0.426], ["Ga", 0.3568, 0.787, 0.4925], ["O", 0.1707, 0.1646, 0.738], ["B", 0.2678, 0.1662, 0.7633], ["Ga", 0.5534, 0.5713, 0.4853], ["O", 0.2311, 0.1313, 0.5766]]}, "structure_after_r2scan": {"lattice_angstrom": [[11.355, 0.0, 0.0], [0.0, 11.355, 0.0], [0.0, 0.0, 34.358]], "sites_fractional": [["Ga", 0.0193, 0.002, 0.4051], ["In", 0.2439, 0.2317, 0.3998], ["Ga", 0.9958, 0.5052, 0.4066], ["In", 0.2647, 0.7561, 0.4084], ["Ga", 0.4862, 0.9734, 0.42], ["In", 0.7698, 0.2849, 0.4225], ["Ga", 0.5111, 0.5062, 0.4129], ["In", 0.7503, 0.7419, 0.4221], ["P", 0.1084, 0.3721, 0.369], ["P", 0.4006, 0.1127, 0.3709], ["P", 0.1221, 0.8676, 0.3672], ["P", 0.3946, 0.6237, 0.3702], ["P", 0.6187, 0.3685, 0.3744], ["P", 0.8846, 0.138, 0.3761], ["P", 0.616, 0.8676, 0.3776], ["P", 0.8783, 0.6333, 0.371], ["Ga", 0.995, 0.2477, 0.3292], ["In", 0.2548, 0.0017, 0.3291], ["Ga", 0.9977, 0.7476, 0.3292], ["In", 0.2513, 0.5023, 0.3307], ["Ga", 0.5046, 0.248, 0.3306], ["In", 0.7479, 0.0011, 0.3347], ["Ga", 0.5047, 0.7527, 0.3308], ["In", 0.7478, 0.4986, 0.3314], ["P", 0.1144, 0.125, 0.2892], ["P", 0.3856, 0.375, 0.2892], ["P", 0.1144, 0.625, 0.2892], ["P", 0.3856, 0.875, 0.2892], ["P", 0.6144, 0.125, 0.2892], ["P", 0.8856, 0.375, 0.2892], ["P", 0.6144, 0.625, 0.2892], ["P", 0.8856, 0.875, 0.2892], ["Ga", 0.0, 0.0, 0.2479], ["In", 0.25, 0.25, 0.2479], ["Ga", 0.0, 0.5, 0.2479], ["In", 0.25, 0.75, 0.2479], ["Ga", 0.5, 0.0, 0.2479], ["In", 0.75, 0.25, 0.2479], ["Ga", 0.5, 0.5, 0.2479], ["In", 0.75, 0.75, 0.2479], ["P", 0.1144, 0.375, 0.2065], ["P", 0.3856, 0.125, 0.2065], ["P", 0.1144, 0.875, 0.2065], ["P", 0.3856, 0.625, 0.2065], ["P", 0.6144, 0.375, 0.2065], ["P", 0.8856, 0.125, 0.2065], ["P", 0.6144, 0.875, 0.2065], ["P", 0.8856, 0.625, 0.2065], ["Ga", 0.0, 0.25, 0.1652], ["In", 0.25, 0.0, 0.1652], ["Ga", 0.0, 0.75, 0.1652], ["In", 0.25, 0.5, 0.1652], ["Ga", 0.5, 0.25, 0.1652], ["In", 0.75, 0.0, 0.1652], ["Ga", 0.5, 0.75, 0.1652], ["In", 0.75, 0.5, 0.1652], ["P", 0.1144, 0.125, 0.1239], ["P", 0.3856, 0.375, 0.1239], ["P", 0.1144, 0.625, 0.1239], ["P", 0.3856, 0.875, 0.1239], ["P", 0.6144, 0.125, 0.1239], ["P", 0.8856, 0.375, 0.1239], ["P", 0.6144, 0.625, 0.1239], ["P", 0.8856, 0.875, 0.1239], ["Ga", 0.9931, 0.0028, 0.0819], ["In", 0.2493, 0.2507, 0.0841], ["Ga", 0.0026, 0.4992, 0.0839], ["In", 0.2559, 0.747, 0.0793], ["Ga", 0.5008, 0.9962, 0.0837], ["In", 0.753, 0.2447, 0.0825], ["Ga", 0.4963, 0.506, 0.0807], ["In", 0.7547, 0.747, 0.083], ["P", 0.1142, 0.3761, 0.0434], ["P", 0.3799, 0.117, 0.0439], ["P", 0.1123, 0.8803, 0.042], ["P", 0.3903, 0.6275, 0.0324], ["P", 0.6212, 0.3798, 0.0434], ["P", 0.8677, 0.1117, 0.0372], ["P", 0.6151, 0.8695, 0.0435], ["P", 0.8909, 0.6204, 0.0423], ["Ga", 0.983, 0.2566, 0.0069], ["In", 0.2169, 0.0302, 0.0013], ["Ga", 0.999, 0.7525, 0.0028], ["In", 0.2499, 0.4871, 0.9966], ["Ga", 0.4898, 0.2591, 0.012], ["In", 0.7285, 0.9674, 0.99], ["Ga", 0.553, 0.7325, 0.993], ["In", 0.7577, 0.4985, 0.9994], ["O", 0.5684, 0.9949, 0.6161], ["O", 0.2087, 0.36, 0.5974], ["B", 0.0658, 0.5767, 0.9456], ["O", 0.9824, 0.1927, 0.844], ["Ga", 0.8623, 0.2092, 0.569], ["O", 0.0845, 0.563, 0.4887], ["O", 0.7385, 0.1522, 0.7395], ["N", 0.0163, 0.2368, 0.9151], ["O", 0.2278, 0.7092, 0.467], ["O", 0.0782, 0.7059, 0.6365], ["O", 0.8576, 0.2651, 0.6603], ["N", 0.4741, 0.6971, 0.5124], ["O", 0.021, 0.6203, 0.6973], ["B", 0.6918, 0.3549, 0.6007], ["Ga", 0.3614, 0.3622, 0.4886], ["O", 0.8586, 0.5898, 0.7656], ["O", 0.8907, 0.8503, 0.9787], ["O", 0.293, 0.2448, 0.4575], ["O", 0.3434, 0.0703, 0.7726], ["O", 0.5458, 0.0654, 0.4587], ["Ga", 0.4309, 0.945, 0.7554], ["B", 0.2419, 0.0111, 0.9185], ["O", 0.1361, 0.5901, 0.5575], ["Ga", 0.1479, 0.7613, 0.566], ["Ga", 0.2733, 0.1221, 0.6267], ["O", 0.1223, 0.5983, 0.423], ["N", 0.4475, 0.4702, 0.4611], ["O", 0.9568, 0.0611, 0.7008], ["B", 0.3879, 0.7571, 0.61], ["O", 0.3748, 0.3415, 0.8522], ["O", 0.8813, 0.4352, 0.4412], ["Ga", 0.3068, 0.5562, 0.6954], ["B", 0.4357, 0.6423, 0.5479], ["O", 0.9875, 0.3012, 0.5664], ["O", 0.46, 0.8196, 0.6365], ["Ga", 0.2856, 0.4978, 0.8608], ["B", 0.9664, 0.0904, 0.5029], ["O", 0.9564, 0.0887, 0.7854], ["B", 0.5129, 0.8661, 0.9233], ["O", 0.0906, 0.671, 0.9682], ["B", 0.9284, 0.1019, 0.8234], ["O", 0.1286, 0.0549, 0.9167], ["B", 0.7962, 0.5609, 0.6625], ["O", 0.8067, 0.6785, 0.5774], ["Ga", 0.1647, 0.3306, 0.7355], ["Ga", 0.12, 0.0471, 0.701], ["O", 0.269, 0.5605, 0.7469], ["O", 0.482, 0.2723, 0.514], ["O", 0.3538, 0.9857, 0.6201], ["B", 0.6742, 0.9004, 0.7287], ["B", 0.2026, 0.6887, 0.644], ["O", 0.4097, 0.3671, 0.6493], ["O", 0.9291, 0.5282, 0.5291], ["O", 0.5866, 0.0628, 0.5339], ["O", 0.1478, 0.0862, 0.4254], ["O", 0.7157, 0.6841, 0.8023], ["O", 0.8399, 0.9087, 0.5413], ["B", 0.4118, 0.285, 0.9509], ["O", 0.3349, 0.5101, 0.8086], ["Ga", 0.861, 0.0502, 0.7455], ["O", 0.9523, 0.0278, 0.4679], ["O", 0.8395, 0.466, 0.684], ["Ga", 0.4609, 0.1134, 0.5015], ["O", 0.8845, 0.6111, 0.8355], ["B", 0.8887, 0.8931, 0.9408], ["N", 0.4766, 0.7075, 0.8459], ["O", 0.4573, 0.2162, 0.6026], ["O", 0.1648, 0.899, 0.7044], ["O", 0.1322, 0.4839, 0.8576], ["Ga", 0.9805, 0.52, 0.862], ["O", 0.8727, 0.8312, 0.6212], ["O", 0.8908, 0.37, 0.9784], ["O", 0.6485, 0.6194, 0.9756], ["N", 0.5914, 0.3818, 0.6221], ["Ga", 0.9489, 0.5188, 0.732], ["O", 0.4625, 0.5984, 0.684], ["O", 0.9707, 0.5575, 0.9205], ["B", 0.4241, 0.0418, 0.8873], ["N", 0.0856, 0.1151, 0.5152], ["O", 0.8469, 0.0322, 0.8414], ["O", 0.6332, 0.8082, 0.7082], ["O", 0.753, 0.9476, 0.4676], ["O", 0.5268, 0.3832, 0.7719], ["B", 0.4245, 0.7581, 0.8117], ["O", 0.0933, 0.1607, 0.9762], ["B", 0.9041, 0.3731, 0.6633], ["B", 0.0423, 0.5978, 0.5264], ["O", 0.7852, 0.91, 0.7405], ["Ga", 0.7951, 0.5214, 0.5608], ["Ga", 0.4917, 0.7608, 0.6914], ["O", 0.2563, 0.8453, 0.5342], ["O", 0.5893, 0.9981, 0.7378], ["O", 0.8158, 0.6891, 0.4797], ["O", 0.8636, 0.1232, 0.5207], ["B", 0.5572, 0.3232, 0.7387], ["Ga", 0.951, 0.137, 0.6529], ["Ga", 0.1945, 0.0006, 0.5457], ["Ga", 0.823, 0.9279, 0.8784], ["O", 0.0852, 0.9118, 0.5774], ["N", 0.2498, 0.3856, 0.6919], ["O", 0.2491, 0.7227, 0.6815], ["B", 0.4637, 0.9456, 0.6245], ["O", 0.4481, 0.7055, 0.5818], ["O", 0.3661, 0.3458, 0.9832], ["Ga", 0.829, 0.5231, 0.4832], ["O", 0.397, 0.528, 0.5503], ["Ga", 0.8589, 0.7628, 0.5256], ["Ga", 0.3972, 0.3599, 0.7986], ["N", 0.3773, 0.8528, 0.7152], ["O", 0.4588, 0.7609, 0.915], ["Ga", 0.7043, 0.0746, 0.4959], ["N", 0.6975, 0.2537, 0.5719], ["B", 0.2626, 0.8328, 0.7017], ["O", 0.6874, 0.5942, 0.659], ["B", 0.3322, 0.3058, 0.6728], ["B", 0.4863, 0.315, 0.6224], ["B", 0.6262, 0.12, 0.7386], ["O", 0.2801, 0.2756, 0.7739], ["O", 0.7105, 0.2351, 0.4782], ["O", 0.3804, 0.8669, 0.4436], ["O", 0.9405, 0.8551, 0.9084], ["B", 0.3962, 0.2568, 0.8801], ["O", 0.327, 0.1882, 0.6719], ["O", 0.569, 0.8667, 0.9593], ["Ga", 0.251, 0.4728, 0.5618], ["O", 0.2317, 0.3596, 0.5228], ["O", 0.1304, 0.4736, 0.9505], ["O", 0.3551, 0.2917, 0.9161], ["Ga", 0.198, 0.1225, 0.4753], ["O", 0.3064, 0.0139, 0.8847], ["Ga", 0.1343, 0.2541, 0.5548], ["O", 0.2936, 0.9762, 0.9519], ["O", 0.2645, 0.7519, 0.6112], ["O", 0.5099, 0.2219, 0.9595], ["O", 0.918, 0.3716, 0.8765], ["Ga", 0.9248, 0.9377, 0.5852], ["B", 0.0007, 0.6567, 0.6617], ["B", 0.8476, 0.7222, 0.6125], ["O", 0.8928, 0.085, 0.605], ["B", 0.8215, 0.6264, 0.8014], ["O", 0.7899, 0.4275, 0.6021], ["O", 0.6955, 0.8389, 0.8767], ["B", 0.1448, 0.6227, 0.4616], ["O", 0.5374, 0.2003, 0.7385], ["Ga", 0.6397, 0.3228, 0.5197], ["Ga", 0.1624, 0.4206, 0.6438], ["O", 0.3278, 0.7131, 0.7916], ["O", 0.0163, 0.7238, 0.5302], ["O", 0.5973, 0.3779, 0.7071], ["O", 0.507, 0.9703, 0.9026], ["O", 0.0233, 0.3866, 0.7446], ["O", 0.1167, 0.1156, 0.6509], ["N", 0.691, 0.4853, 0.5156], ["Ga", 0.573, 0.4797, 0.668], ["Ga", 0.9748, 0.3879, 0.9319], ["O", 0.3157, 0.0468, 0.5045], ["O", 0.4533, 0.1538, 0.8734], ["O", 0.3536, 0.5978, 0.8942], ["O", 0.6294, 0.6031, 0.4375], ["O", 0.482, 0.855, 0.797], ["B", 0.8643, 0.9515, 0.4548], ["B", 0.0794, 0.1493, 0.935], ["Ga", 0.6326, 0.7551, 0.8391], ["B", 0.3101, 0.5981, 0.7814], ["Ga", 0.5832, 0.1264, 0.5849], ["B", 0.4283, 0.6877, 0.8841], ["O", 0.8075, 0.9864, 0.9362], ["O", 0.8831, 0.6369, 0.6435], ["O", 0.2364, 0.5655, 0.6422], ["O", 0.0102, 0.4052, 0.6507], ["B", 0.9734, 0.2589, 0.8761], ["O", 0.9015, 0.885, 0.4244], ["Ga", 0.3545, 0.7937, 0.4932], ["O", 0.1759, 0.1558, 0.7364], ["B", 0.2728, 0.1558, 0.7615], ["Ga", 0.5536, 0.5736, 0.4869], ["O", 0.225, 0.1326, 0.5761]]}, "definitions": "The barrier for holes is the channel's valence edge less the insulator's, and that for electrons is the insulator's conduction edge less the channel's. By our own rule, the glass's valence edge passes over one filled level for every 20 anions, which in oxides usually puts it 0.2 to 0.7 eV under the highest, and with nitrogen can put it further. Its conduction edge passes over up to as many empty levels that are spread over fewer than ten atoms.", "run_times": ["r²SCAN and HSE06 on the channel's crystal in our DFT code (8 atoms): 85 s on 16 vCPUs (Intel Xeon).", "melt, quench and vibrations of the glass with PET-MAD, 6 runs (131 atoms): 3,171 to 3,318 s each on 4 vCPUs (AMD EPYC).", "r²SCAN relaxation of the glass in our DFT code, 6 runs (131 atoms): 313 to 1,326 s each on 16 vCPUs (Intel Xeon).", "levels of the glass in our DFT code, once with HSE06 and twice with dielectric-dependent PBE0, 6 runs (131 atoms): 345 to 1,066 s each on 16 vCPUs (AMD EPYC, Intel Xeon).", "melt and quench of the insulator on the channel with PET-MAD, 10 runs (265 atoms): 756 to 1,950 s each on 16 vCPUs (AMD EPYC, Intel Xeon).", "r²SCAN relaxation of the stack in our DFT code, 10 runs (265 atoms): 202 to 1,606 s each on 16 vCPUs (AMD EPYC, Intel Xeon)."]}